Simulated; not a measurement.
{"formula": "C17H12Br2S5", "space_group": "P-1", "property": "orbital make-up of the electronic states", "method": {"name": "r²SCAN+rVV10, with Löwdin's projections of the states", "program": "our DFT code", "known_error": "In our tests on 61 crystals, our DFT code and VASP agreed within 0.05 eV on a centre and 1 point on a share nine times in ten, but another choice of orbitals often changes a share by 10 to 60% of itself, and typically moves a centre by 0.1 eV, or by 0.3 for an early metal's d and 0.7 for a metal's p."}, "notes": ["Our DFT code projects the states on free atoms' orbitals, made orthogonal by Löwdin's method, and our own script averages over energy, so counts and shares are approximate.", "A shell's centre is the mean energy of the middle 80% of its filled states, over all its element's atoms, and its marks are the means around their 10% and 90% points. Its count includes its share of the bonds, so a formally empty shell has one too.", "Energies are from the valence-band top, and states are counted down to −12 eV, or −17 for C 2p, S 3p and Br 4p. A shell may have gaps between its marks, so its centre is a mean and needn't be a level. Weight in a distant band can pull a mark far out, and the centre too.", "The shares of the highest filled and the lowest empty state are means over any states that are degenerate with them. Those within 0.3 eV can differ, since a flatter band nearby can outweigh that state.", "The rest of the states lies in shells that aren't named, such as most elements' outer s, or in no orbital, as between the atoms.", "These states are calculated without spin–orbit coupling, which would split Br 4p.", "The remaining notes are on the crystal's structure and ground state.", "In a crystal of molecules, the gap in r²SCAN+rVV10 was typically 35 to 45% narrower than by G₀W₀ in our tests."], "caution": "The crystal's structure or ground state is in some doubt; see the notes after the results.", "structure": {"cell": {"a": 5.416, "b": 11.015, "c": 16.559, "alpha": 102.45, "beta": 95.01, "gamma": 101.87}, "sites": [["C", "2i", 0.0661, 0.0779, 0.1539], ["C", "2i", -0.0256, 0.3884, 0.738], ["C", "2i", 0.0642, 0.7052, 0.8758], ["C", "2i", 0.0545, 0.5825, 0.8815], ["C", "2i", 0.0122, 0.4795, 0.6831], ["C", "2i", 0.1579, 0.4246, 0.4212], ["C", "2i", 0.1888, 0.5147, 0.3739], ["C", "2i", 0.0766, 0.661, 0.5894], ["C", "2i", 0.2126, 0.023, 0.2122], ["C", "2i", 0.1794, 0.0437, 0.2964], ["C", "2i", 0.2462, 0.5653, 0.6913], ["C", "2i", 0.2803, 0.6573, 0.6448], ["C", "2i", 0.3151, 0.9939, 0.3512], ["C", "2i", 0.3811, 0.9491, 0.1832], ["C", "2i", 0.4693, 0.7185, 0.9804], ["C", "2i", 0.4838, 0.9218, 0.3205], ["C", "2i", 0.5174, 0.8977, 0.237], ["H", "2i", 0.0462, 0.0996, 0.3198], ["H", "2i", 0.1561, 0.7025, 0.2932], ["H", "2i", -0.1047, 0.9511, 0.9102], ["H", "2i", 0.1382, 0.9529, 0.8444], ["H", "2i", 0.1534, 0.3697, 0.7621], ["H", "2i", 0.3129, 0.42, 0.4657], ["H", "2i", 0.2898, 1.0115, 0.4165], ["H", "2i", 0.3717, 0.5814, 0.3809], ["H", "2i", 0.406, 0.9298, 0.1177], ["H", "2i", 0.4039, 0.561, 0.7349], ["H", "2i", 0.3532, 0.1601, 0.7866], ["H", "2i", 0.4619, 0.7246, 0.6519], ["S", "2i", 0.1809, 0.5513, 0.1711], ["S", "2i", 0.1561, 0.2521, 0.1887], ["S", "2i", 0.3204, 0.8197, 0.9371], ["S", "2i", 0.3019, 0.562, 0.9483], ["S", "2i", 0.2592, 0.2273, 0.9556], ["Br", "2i", 0.1198, 0.7859, 0.5253], ["Br", "2i", 0.3291, 0.1483, 0.6061]], "relaxed_in": "r²SCAN+rVV10", "starting_structure": "a measured one from the Crystallography Open Database"}, "values": {"filled_shells": {"C 2p": {"electrons_per_atom": 3.1, "centre_eV": null, "lower_mark_eV": null, "upper_mark_eV": -1.8}, "H 1s": {"electrons_per_atom": 0.7, "centre_eV": -6.23, "lower_mark_eV": -10.2, "upper_mark_eV": -3.6}, "S 3p": {"electrons_per_atom": 4.0, "centre_eV": -3.48, "lower_mark_eV": null, "upper_mark_eV": -0.5}, "Br 4p": {"electrons_per_atom": 5.1, "centre_eV": -3.02, "lower_mark_eV": -6.3, "upper_mark_eV": -1.4}}, "shares_within_0.3_eV_of_the_valence_band_top_percent": {"S 3p": 68, "C 2p": 28, "H 1s": 2, "the rest": 2}, "shares_within_0.3_eV_of_the_conduction_band_bottom_percent": {"S 3p": 46, "C 2p": 44, "H 1s": 1, "the rest": 10}, "shares_of_the_highest_filled_state_percent": {"S 3p": 62, "C 2p": 33, "H 1s": 1, "the rest": 3}, "shares_of_the_lowest_empty_state_percent": {"S 3p": 46, "C 2p": 43, "H 1s": 1, "the rest": 10}}, "ground_state": {"method": "r²SCAN+rVV10", "program": "our DFT code", "energy_above_hull_meV_per_atom": 190, "magnetic_order": "none"}, "notes_on_the_results": {"notes": ["Part of C 2p lies far down, among the s bands, which pull its lower mark down to −12.5 eV, and can pull its centre too, which comes out at −6.03 eV, so neither is given as a value.", "Part of S 3p lies far down, among the s bands, which pull its lower mark down to −8.4 eV, so that isn't given as a value.", "The remaining notes are on the crystal's structure and ground state.", "The crystal's relaxation moved far from the starting structure.", "Its volume ends 6% smaller and its cell's c ends 7% shorter than in the measured structure from which it began. The calculation leaves out thermal and zero-point expansion."]}, "run_times": {"this_property": ["Our DFT code, r²SCAN+rVV10 single point with density of states (72 atoms, 45 k-points, 264-point k-mesh for the density of states): 7.8 min on 16 vCPUs (Intel Xeon)."]}}